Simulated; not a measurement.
{"formula": "CaInMo2O8", "space_group": "I-4", "property": "infrared spectrum", "method": {"name": "r²SCAN+U (U = 2.7 eV on Mo), from the harmonic vibrations at Γ and the Born charges, with those charges from Berry phases, and with the electronic permittivity in HSE06", "program": "dft", "known_error": "In our tests of r²SCAN on 200 measured infrared and Raman lines of 41 crystals, half of the frequencies were within 1.6% and nine in ten within 7%, soft ones worst, but no intensity was compared with a measurement; none of those tests was on a magnet."}, "notes": ["In our tests HSE06's electronic permittivity was 5% below the measured one in MnO, and 7 to 25% below PBEsol+U's in four oxides.", "By symmetry, the optical modes are 6A, seen in Raman spectra alone; and 9B + 9E, seen in both Raman and infrared spectra.", "Only a few kinds of bond are examined in naming a mode's motion, so it may also stretch others.", "The magnetic order has less symmetry than the atoms, and the modes are averaged over its domains, so any splitting that it causes is left out.", "The lines are at their harmonic, transverse frequencies. Stability away from Γ wasn't calculated. Intensities are areas, averaged over directions and for a mole of the formula as it's written. A relative one has the largest as 100, and is null where symmetry forbids the line. Brackets give the direction of the field that is absorbed. Only the main shares of the kinetic energy are given.", "The remaining notes are on the crystal's structure and ground state.", "The gap in r²SCAN+U may be too narrow, but a U on Mo or W can also open a gap in a crystal that is really a metal.", "r²SCAN+U can choose the wrong magnetic order, or give one to a crystal that really has none.", "A U can give moments to a compound with one d electron that really has none, as it does the metal SrVO₃, and VO₂, whose ions really pair."], "caution": "Some of these results are doubtful; see the notes after them.", "values": {"infrared_active_lines": 18, "strongest_line_cm-1": 683, "its_intensity_km_per_mol": 3678, "total_intensity_km_per_mol": 11400, "highest_polar_longitudinal_frequency_cm-1": 864, "lines": [{"frequency_cm-1": 78, "symmetry": "B (∥ c)", "relative_intensity": 0, "raman_active": true, "kinetic_energy": "Mo 58%, In 28%"}, {"frequency_cm-1": 112, "symmetry": "B (∥ c)", "relative_intensity": 0, "raman_active": true, "kinetic_energy": "Mo 50%, In 25%, O 20%"}, {"frequency_cm-1": 126, "symmetry": "E (⊥ c)", "relative_intensity": 17, "raman_active": true, "kinetic_energy": "O 53%, In 31%, Mo 16%"}, {"frequency_cm-1": 150, "symmetry": "E (⊥ c)", "relative_intensity": 5, "raman_active": true, "kinetic_energy": "O 46%, Mo 23%, Ca 16%"}, {"frequency_cm-1": 189, "symmetry": "B (∥ c)", "relative_intensity": 13, "raman_active": true, "kinetic_energy": "O 53%, In 22%, Ca 17%", "motion": "bends MoO₄ groups"}, {"frequency_cm-1": 192, "symmetry": "E (⊥ c)", "relative_intensity": 2, "raman_active": true, "kinetic_energy": "Mo 44%, O 31%, In 24%"}, {"frequency_cm-1": 212, "symmetry": "A", "relative_intensity": null, "raman_active": true, "kinetic_energy": "O 100%", "motion": "turns MoO₄ groups"}, {"frequency_cm-1": 234, "symmetry": "B (∥ c)", "relative_intensity": 16, "raman_active": true, "kinetic_energy": "Ca 66%, O 33%"}, {"frequency_cm-1": 243, "symmetry": "E (⊥ c)", "relative_intensity": 8, "raman_active": true, "kinetic_energy": "Ca 60%, Mo 22%, O 17%"}, {"frequency_cm-1": 261, "symmetry": "A", "relative_intensity": null, "raman_active": true, "kinetic_energy": "O 100%", "motion": "turns MoO₄ groups"}, {"frequency_cm-1": 319, "symmetry": "B (∥ c)", "relative_intensity": 0, "raman_active": true, "kinetic_energy": "O 94%", "motion": "bends MoO₄ groups"}, {"frequency_cm-1": 340, "symmetry": "E (⊥ c)", "relative_intensity": 11, "raman_active": true, "kinetic_energy": "O 80%"}, {"frequency_cm-1": 346, "symmetry": "A", "relative_intensity": null, "raman_active": true, "kinetic_energy": "O 100%", "motion": "bends MoO₄ groups"}, {"frequency_cm-1": 355, "symmetry": "E (⊥ c)", "relative_intensity": 16, "raman_active": true, "kinetic_energy": "O 92%", "motion": "turns MoO₄ groups"}, {"frequency_cm-1": 408, "symmetry": "E (⊥ c)", "relative_intensity": 0, "raman_active": true, "kinetic_energy": "O 94%", "motion": "bends MoO₄ groups"}, {"frequency_cm-1": 425, "symmetry": "B (∥ c)", "relative_intensity": 5, "raman_active": true, "kinetic_energy": "O 96%", "motion": "bends MoO₄ groups"}, {"frequency_cm-1": 438, "symmetry": "B (∥ c)", "relative_intensity": 11, "raman_active": true, "kinetic_energy": "O 93%", "motion": "bends MoO₄ groups"}, {"frequency_cm-1": 477, "symmetry": "A", "relative_intensity": null, "raman_active": true, "kinetic_energy": "O 100%", "motion": "bends MoO₄ groups"}, {"frequency_cm-1": 622, "symmetry": "B (∥ c)", "relative_intensity": 37, "raman_active": true, "kinetic_energy": "O 91%", "motion": "stretches Mo–O antisymmetrically"}, {"frequency_cm-1": 683, "symmetry": "E (⊥ c)", "relative_intensity": 100, "raman_active": true, "kinetic_energy": "O 80%, Mo 20%", "motion": "stretches Mo–O antisymmetrically"}, {"frequency_cm-1": 762, "symmetry": "A", "relative_intensity": null, "raman_active": true, "kinetic_energy": "O 100%", "motion": "stretches Mo–O symmetrically"}, {"frequency_cm-1": 773, "symmetry": "E (⊥ c)", "relative_intensity": 52, "raman_active": true, "kinetic_energy": "O 80%, Mo 20%", "motion": "stretches Mo–O antisymmetrically"}, {"frequency_cm-1": 805, "symmetry": "B (∥ c)", "relative_intensity": 15, "raman_active": true, "kinetic_energy": "O 80%, Mo 19%", "motion": "stretches Mo–O antisymmetrically"}, {"frequency_cm-1": 871, "symmetry": "A", "relative_intensity": null, "raman_active": true, "kinetic_energy": "O 100%", "motion": "stretches Mo–O symmetrically"}]}, "structure": {"cell": {"a": 5.094, "c": 11.222}, "sites": [["Ca", "2a", 0, 0, 0], ["In", "2c", 0, 0.5, 0.25], ["Mo", "2b", 0, 0, 0.5], ["Mo", "2d", 0, 0.5, 0.75], ["O", "8g", 0.1682, 0.2413, 0.4142], ["O", "8g", 0.186, 0.7572, 0.8302]], "relaxed_in": "r²SCAN+U (U = 2.7 eV on Mo)", "starting_structure": "a calculated one from the Alexandria database"}, "ground_state": {"method": "r²SCAN+U", "program": "dft", "energy_above_hull_meV_per_atom": 60, "magnetic_order": "antiferromagnetic"}, "notes_on_the_results": {"notes": ["The Born charges, as means over directions and each element's atoms, are 2.79 for Ca, 4.20 for In, 5.17 for Mo and −2.16 for O. A line's dipole needn't follow from the mean Born charges, since their principal values run from −3.77 to −1.14 for O.", "In this method a strain lowers the structure's energy, so it is mechanically unstable, and these values are for it undistorted."]}, "run_times": {"this_property": ["r²SCAN+U finite-difference Γ-point phonons with their ground state (24 atoms, 60 k-points, spin-polarised): 34 min on 16 vCPUs (Intel Xeon).", "r²SCAN+U single point with Berry-phase polarisation, 37 runs (24 atoms, 100 k-points, spin-polarised): 34 s to 2.3 min each on 16 vCPUs, summing to 40 min.", "HSE06 single point (24 atoms, 16 k-points, spin-polarised): 4.0 min on 16 vCPUs (Intel Xeon).", "HSE06 DFPT permittivity and Born charges with their ground state (24 atoms, 16 k-points, further k-points of its own for the field's response, spin-polarised): 16 min on 32 vCPUs (Intel Xeon).", "Together these used 29 vCPU-hours."]}}